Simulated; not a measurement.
{"formula": "ThRu2Ge2", "space_group": "I4/mmm", "property": "Mössbauer parameters", "of": {"nucleus": "99Ru"}, "method": {"name": "r²SCAN", "program": "dft", "known_error": "In our tests its isomer shifts missed 11 measured ones by 0.06 mm/s on average, of a range of 1.9."}, "notes": ["The parameters are for atoms at rest. Velocities are for the γ ray of 89.4 keV. The coupling is eQVzz, for the excited level's tabulated quadrupole moment Q of +231 mb (Stone, IAEA, INDC(NDS)-0833, 2021).", "The isomer shift is against Ru metal, from the density at the nucleus by a straight line that is fitted to the measured shifts of 11 sites. Four of those are complex ions, which we calculated in salts of our own choice. We haven't compared this nucleus's calculated couplings with measured ones.", "Spin–orbit coupling is left out, which can move the gradients at and beside Th. In our tests it moved some heavy elements' by next to nothing, and Bi's in Bi₂Se₃ by over half."], "values": {"sites": {"Ru": {"isomer_shift_mm_per_s": -0.43, "quadrupole_coupling_mm_per_s": 0.04, "Vzz_1e21_V_per_m2": 0.55, "asymmetry": 0, "Vzz_axis": "along c"}}}, "structure": {"cell": {"a": 4.287, "c": 9.921}, "sites": [["Th", "2a", 0, 0, 0], ["Ru", "4d", 0, 0.5, 0.25], ["Ge", "4e", 0, 0, 0.3684]], "relaxed_in": "r²SCAN", "starting_structure": "a calculated one from the Materials Project"}, "ground_state": {"method": "r²SCAN", "program": "dft", "energy_above_hull_meV_per_atom": 0, "magnetic_order": "none"}, "notes_on_the_results": {"notes": ["By Löwdin's projections, Ru's d orbitals hold 7.48 electrons, and dxy + dx²−y² − (dxz + dyz)/2 − dz² is −0.17, with z along the axis of Vzz. These counts move charge from anions to cations, so they compare only between sites with like neighbours, and to about 0.03 electron. A positive imbalance makes Vzz more positive, but uneven p orbitals, which aren't counted, often outweigh it."]}, "run_times": {"this_property": ["r²SCAN single point with electric field gradients, 2 runs (5 atoms): 15 s (2,025 k-points) and 29 s (4,500 k-points) on 4 vCPUs (AMD EPYC).", "r²SCAN single point (5 atoms, 972 k-points): 13 s on 4 vCPUs (AMD EPYC).", "Together these used 3.8 vCPU-minutes."]}}